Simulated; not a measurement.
{"formula": "TaPd3", "space_group": "I4/mmm", "property": "electron–phonon coupling and superconductivity", "method": {"name": "Harmonic phonons and their coupling to the electrons by linear response in PBEsol, with spin–orbit coupling, and then the isotropic Eliashberg equations, with an assumed μ* of 0.13, the conventional value (arXiv:cond-mat/9604124), which we take at the phonons' root mean square energy", "program": "dft", "known_error": "In our tests on 11 heavy superconductors it gave 0.4 to 3.4 times the measured transition temperatures, and typically 0.8 times."}, "notes": ["The mesh of phonons stands for a supercell 12 Å wide. The electrons' smearing of 0.4 eV, with which the phonons were calculated, can hide a weak charge-density wave. For the sums over the Fermi surface, the phonons and their coupling were interpolated onto a much denser mesh.", "A transition temperature of zero means that none was found down to 0.1 K.", "It's in PBEsol since the DFT code's linear response in r²SCAN doesn't take spin–orbit coupling."], "caution": "Some of these results are doubtful; see the notes after them.", "values": {"electron_phonon_coupling_lambda": 0.17, "lambda_by_the_element_that_moves": {"Ta": 0.06, "Pd": 0.12}, "three_lowest_branches_share_of_lambda_percent": 33, "most_strongly_coupled_share_of_the_zone_that_gives_half_of_lambda_percent": 43, "superconducting_temperature_K": 0.0, "superconducting_temperature_at_other_mu_star_K": {"0.10": 0, "0.16": 0}, "superconducting_temperature_anisotropic_K": 0.0, "sommerfeld_coefficient_with_phonon_enhancement_mJ_per_K2_per_mol_of_formula_units": 3.7, "states_of_both_spins_at_fermi_level_per_eV_per_atom": 0.34, "plasma_energy_eV": 4.4, "root_mean_square_fermi_speed_1e6_m_per_s": 0.57, "coupling_weighted_logarithmic_mean_phonon_energy_meV": 16, "coupling_weighted_root_mean_square_phonon_energy_meV": 18, "lambda_times_mean_square_phonon_energy_meV2": 53, "phonon_energy_below_which_half_of_lambda_lies_meV": 16, "highest_phonon_energy_meV": 29}, "structure": {"cell": {"a": 3.894, "c": 8.007}, "sites": [["Ta", "2a", 0, 0, 0], ["Pd", "2b", 0, 0, 0.5], ["Pd", "4d", 0, 0.5, 0.25]], "relaxed_in": "r²SCAN", "starting_structure": "a measured one from the Crystallography Open Database"}, "ground_state": {"method": "r²SCAN", "program": "dft", "energy_above_hull_meV_per_atom": 0, "magnetic_order": "none"}, "notes_on_the_results": {"notes": ["The values aren't for the structure given, but for the one to which it relaxes again in PBEsol without spin–orbit coupling, where its volume is 1.6% smaller.", "With an eighth of the points on the mesh for the Fermi surface, λ comes out 2% lower. The density of states on the mesh for the Fermi surface is 4% above the converged one, so λ is probably about as much too high. The figure that is given for the states at the Fermi level is the converged one, and not the mesh's. There were 2 runs, in which the phonons' mesh, the k-points and the Fermi surface's mesh stood for supercells of the following widths. At 12, 35 and 85 Å, the Fermi surface wasn't well resolved, and λ was 0.18. The run at 12, 35 and 116 Å gave this result. The phonons' own mesh wasn't refined. The phonons were calculated directly at none of the wavevectors that would double the primitive cell, so an instability there could be missed."]}, "run_times": {"this_property": ["PBEsol single point (4 atoms, 128 k-points): 6 s on 4 vCPUs (AMD EPYC).", "PBEsol relaxation, 2 runs (4 atoms): 10 s (600 k-points, 6 steps) and 20 s (3,456 k-points, 4 steps) on 4 vCPUs (AMD EPYC).", "PBEsol+SOC DFPT electron–phonon coupling with its ground state, Boltzmann resistivity and Eliashberg equations, 2 runs (4 atoms, 9×9×9 k-mesh, 3×3×3 q-mesh): 27 min (30×30×30 fine k- and q-mesh) and 27 min (22×22×22 fine k- and q-mesh) on 60 vCPUs (AMD EPYC).", "Together these used 53 vCPU-hours."]}}